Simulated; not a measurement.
{"formula": "Li5NI2", "space_group": "Immm", "property": "refractive index and optical absorption", "method": {"name": "r²SCAN by independent particles, moved to HSE06's gap, without excitons, local fields, phonons or spin–orbit coupling", "program": "dft", "known_error": "In our tests on 54 crystals with direct gaps over 1.2 eV, it missed the refractive index measured below the gap by 3% on average, while Abbe numbers were about a quarter too high, and absorption near the edge was often only half the measured."}, "notes": ["If p, d or f levels of I form a band edge, spin–orbit coupling mixes them, which can brighten a weak or forbidden transition, though not one that parity forbids, and can shrink the spread between polarisations.", "The onsets share the error of HSE06's gap. In our tests on 150 semiconductors to which it gave 1 to 4 eV, HSE06 missed the measured gap by 0.3 eV on average, and was up to about 1 eV too narrow in ionic ones.", "Coordinates of k are in the reciprocal axes of the conventional cell.", "The remaining notes are on the crystal's structure and ground state.", "The gap in r²SCAN is typically 20 to 30% too narrow, by our tests."], "caution": "The crystal's structure or ground state is in some doubt; see the notes after the results.", "structure": {"cell": {"a": 4.075, "b": 6.454, "c": 12.388}, "sites": [["Li", "2a", 0, 0, 0], ["Li", "8l", 0, 0.2963, 0.3881], ["N", "2b", 0, 0.5, 0.5], ["I", "4j", 0.5, 0, 0.3297]], "relaxed_in": "r²SCAN", "starting_structure": "a calculated one, made by putting other elements into a structure from the Materials Project or the Crystallography Open Database and relaxing it with the learned potential PET-OMat"}, "values": {"refractive_index_at_long_wavelengths": 1.95, "electronic_permittivity": 3.81, "refractive_index_at_589_nm": 2.03, "refractive_index_at_589_nm_by_polarisation": {"along a": 2.01, "along b": 2.05, "along c": 2.02}, "birefringence_at_long_wavelengths": 0.026, "birefringence_at_589_nm": 0.032, "abbe_number": 17, "onset_of_direct_absorption_at_1_per_μm_eV": 3.7, "onset_above_band_gap_eV": 0.21, "onset_of_direct_absorption_at_10_per_μm_eV": 4.16, "direct_absorption_at_589_nm_per_μm": 0, "efficiency_of_an_ideal_solar_cell_0.5_μm_thick_by_direct_absorption_percent": 0.6}, "ground_state": {"method": "r²SCAN", "program": "dft", "energy_above_hull_meV_per_atom": 0, "magnetic_order": "none"}, "notes_on_the_results": {"notes": ["Every transition is moved up by 0.63 eV, which makes the least direct gap 3.59 eV, as in HSE06. The band gap in HSE06 is 3.49 eV, and without phonons nothing is absorbed between the two.", "The transition across r²SCAN's least direct gap, at the zone-boundary point k = (0.5, 0, 0.5), is weak: its Kane energy 2|p|²/m is 0.21 eV, as a mean over polarisations (0.34 along a, 0.00 along b and 0.28 along c). The first transition at that point whose mean Kane energy is 1 eV or more lies 1.88 eV higher.", "Some polarisation reaches 1 per μm at 3.67 eV, and at 3.84 eV all of them do, a spread of 0.16 eV. By axis, it is first reached at 3.71 eV along a, 3.67 eV along b and 3.84 eV along c.", "Up to 11 eV, the mean ε₂, smoothed by 0.1 eV, has peaks of 5.5 at 5.1 eV and 6.6 at 7.7 eV.", "The remaining notes are on the crystal's structure and ground state.", "The competing phase LiI in space group P6_3mc has its ions in tetrahedra, and isn't the usual form, which is rock salt."]}, "run_times": {"this_property": ["HSE06 single point with band energies (8 atoms, 72 k-points, bands at 2 k-points): 7 s on 16 vCPUs (AMD EPYC).", "r²SCAN single point with independent-particle optics (8 atoms, 120 k-points, 60-point k-mesh for the optics, 59 bands, k·p interpolation between the k-points): 17 s on 4 vCPUs (AMD EPYC).", "r²SCAN single point with independent-particle optics (8 atoms, 120 k-points, 1 k-point for the optics, 16 empty bands): 9 s on 4 vCPUs (Intel Xeon).", "Together these used 3.6 vCPU-minutes."]}}